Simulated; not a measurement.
{"formula": "Cs3DyEr2Te6", "space_group": "C2/m", "property": "effective masses", "method": {"name": "r²SCAN+rVV10 without spin–orbit coupling or phonons, as the bare bands' conductivity masses, averaged over each edge's carriers at 300 K", "program": "Our DFT code and BoltzTraP2 26.3.1", "known_error": "We have no test with 4f electrons in the core, and in our tests against HSE06 with spin–orbit coupling, r²SCAN's mean masses were 8% off for the electrons of 12 semiconductors and 13% off for the holes of nine, which were mostly too light."}, "notes": ["A carrier's mass is the harmonic mean over directions.", "The distance to the next band is the least at one k-point, among the states within 0.1 eV of the edge.", "Spin–orbit coupling on its heavy atoms can change the masses markedly.", "Real 4f levels, which are left out, can lie within the gap, and then take the place of a band edge.", "Spin–orbit coupling splits a degenerate valence top, and can make the holes' density-of-states mass lighter.", "Coordinates of k are in the reciprocal axes of the conventional cell.", "The remaining notes are on the crystal's structure and ground state.", "Dy and Er are calculated as trivalent, with their 4f electrons held in the core, so those moments and levels are left out. Their PAW files are pslibrary's, regenerated with an added f projector that was set by agreement with VASP.", "The gap in r²SCAN+rVV10 is typically 20 to 30% too narrow, by our tests.", "With spin–orbit coupling a gap in r²SCAN+rVV10 is usually too narrow, so it needn't be nearer the real one than the gap without.", "The ground state's values with spin–orbit coupling are our DFT code's without it, plus the changes that VASP finds in r²SCAN, since our DFT code can't add it with our PAW files that hold 4f electrons in the core."], "caution": "The crystal's structure or ground state is in some doubt; see the notes after the results.", "structure": {"cell": {"a": 7.74, "b": 13.405, "c": 9.217, "beta": 106.25}, "sites": [["Cs", "2a", 0, 0, 0], ["Cs", "4g", 0, 0.3341, 0], ["Dy", "2d", 0, 0.5, 0.5], ["Er", "4h", 0, 0.1668, 0.5], ["Te", "4i", 0.228, 0, 0.6899], ["Te", "8j", 0.2311, 0.3323, 0.6903]], "relaxed_in": "r²SCAN+rVV10", "starting_structure": "a calculated one from the Alexandria database"}, "values": {"electron_mass_mₑ": 0.44, "electron_masses_by_direction_mₑ": {"along b": 0.39, "along a": 0.4, "normal to the ab plane": 0.58}, "electron_density_of_states_mass_mₑ": 1.2, "effective_density_of_conduction_states_at_300_K_per_cm3": 3.1e+19, "conduction_bottom_at": "zone-boundary point k = (0.5, 0.5, −0.5)", "distance_to_the_next_conduction_band_eV": 0.29, "hole_mass_mₑ": 0.52, "hole_masses_by_direction_mₑ": {"along b": 0.37, "along a": 0.37, "normal to the ab plane": 2.8}, "hole_density_of_states_mass_mₑ": 1.1, "effective_density_of_valence_states_at_300_K_per_cm3": 2.8e+19, "valence_top_at": "Γ", "distance_to_the_next_valence_band_eV": 0.0}, "ground_state": {"method": "r²SCAN+rVV10", "program": "our DFT code", "energy_above_hull_meV_per_atom": 0, "magnetic_order_without_4f_moments": "none"}, "notes_on_the_results": {"notes": ["Two bands meet at the valence top, to within 5 meV.", "The remaining notes are on the crystal's structure and ground state.", "The ground state's band edges weren't searched for again with spin–orbit coupling, so its gap with that may be too wide."]}, "run_times": {"this_property": ["Our DFT code, r²SCAN+rVV10 single point with band energies, 6 runs (12 atoms, 3×3×3 k-mesh): from 13 s (bands at 38 k-points) to 63 s (bands at 261 k-points) on 16 vCPUs, summing to 3.5 min.", "BoltzTraP2, band interpolation and Boltzmann transport (12 atoms, 6 bands, 773 irreducible k-points): 16 s on 4 vCPUs (Intel Xeon).", "Together these used 57 vCPU-minutes."]}}